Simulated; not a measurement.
{"formula": "Cs3La2YSe6", "space_group": "C2/m", "property": "band gap", "method": {"name": "HSE06, without phonons or spin–orbit coupling, but for the values that name the coupling", "program": "dft", "known_error": "In our tests on 150 semiconductors to which it gave 1 to 4 eV, HSE06 missed the measured gap by 0.3 eV on average, and was up to about 1 eV too narrow in ionic ones."}, "notes": ["HSE06's band edges were sought on its k-mesh, at points where the ground state's bands lie at or near their edges, and where its own levels pointed to a narrower gap. So a place that symmetry doesn't fix is usually taken from those bands, and is only rough.", "The change that spin–orbit coupling makes to the gap is from HSE06 made self-consistent with it.", "In our tests on 16 gaps under 4 eV, HSE06 with the coupling was 0.2 eV narrower than measured on average, and it can be 1 eV narrower in an ionic crystal.", "Coordinates of k are in the reciprocal axes of the conventional cell."], "structure": {"cell": {"a": 7.577, "b": 13.124, "c": 8.695, "beta": 106.9}, "sites": [["Cs", "2a", 0, 0, 0], ["Cs", "4g", 0, 0.3308, 0], ["La", "4h", 0, 0.1665, 0.5], ["Y", "2d", 0, 0.5, 0.5], ["Se", "4i", 0.2425, 0, 0.6919], ["Se", "8j", 0.2243, 0.3392, 0.6906]], "relaxed_in": "r²SCAN+rVV10", "starting_structure": "a calculated one from the Alexandria database"}, "values": {"band_gap_eV": 2.82, "gap_type": "indirect", "valence_top_at": "Γ", "conduction_bottom_at": "zone-boundary point k = (0, 1, 0)", "least_direct_gap_eV": 3.08, "least_direct_gap_at": "near k = (0.5, 0.34, −0.49)", "band_gap_with_spin_orbit_eV": 2.67, "least_direct_gap_with_spin_orbit_eV": 3.04}, "ground_state": {"method": "r²SCAN+rVV10", "program": "dft", "energy_above_hull_meV_per_atom": 6, "band_gap_eV": 2.36, "magnetic_order": "none"}, "run_times": {"this_property": ["HSE06 single point with band energies, 2 runs (12 atoms): 26 s (12 k-points, bands at 5 k-points) and 27 s (3×3×3 k-mesh, bands at 7 k-points) on 16 vCPUs.", "r²SCAN+SOC single point with band energies (12 atoms, 18 k-points, with a search for the band edges over many further k-points): 20 s on 16 vCPUs (Intel Xeon).", "HSE06+SOC single point with band energies (12 atoms, 12 k-points, bands at 1 k-point): 74 s on 32 vCPUs (Intel Xeon).", "r²SCAN single point, 2 runs (12 atoms): 11 s (3×3×3 k-mesh) and 33 s (100 k-points) on 4 vCPUs (Intel Xeon).", "r²SCAN single point with band energies (12 atoms, 3×3×3 k-mesh, bands at 73 k-points): 12 s on 16 vCPUs (Intel Xeon).", "r²SCAN single point with band energies, 2 runs (12 atoms, 3×3×3 k-mesh): 29 s (bands at 33 k-points) and 31 s (bands at 30 k-points) on 4 vCPUs (Intel Xeon).", "Together these used 69 vCPU-minutes."]}}